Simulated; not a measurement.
{"formula": "CaAl4Te7", "space_group": "Pmn2_1", "property": "phonon spectrum", "method": {"name": "harmonic phonons by finite displacements in r²SCAN+rVV10", "program": "The DFT code for the forces and phonopy 4.13 for the interpolation, with our own scripts for the force constants and sums", "known_error": "In our tests of r²SCAN on insulators without moments, the highest optical frequency at Γ, without any longitudinal shift, was typically 1.3% from the measured one (91 crystals) and the entropy at 298 K 1.2% (62), with nine in ten within about 6 and 4%, but one soft polar mode was 30% too low."}, "notes": ["The force constants are from frozen waves at 8 distinct wavevectors, on a superlattice that is at least 13 Å across.", "The LO–TO splitting is from Born charges and ε∞ found by perturbation theory with r²SCAN.", "The sums over the modes are given whether or not the crystal survives to each temperature, and leave out anharmonicity and thermal expansion.", "An instability between the calculated wavevectors could be missed, as could a weak one to a uniform strain.", "The Debye temperature is that of a Debye spectrum with the same mean frequency, and can lie far from the usual one, which rests on the sound waves.", "The dispersion's lines are in the reciprocal axes of the conventional cell, and run from Γ up to the wave that doubles the primitive cell. A point with * is interpolated, which is least sure for the lowest branches, and can make a real mode imaginary. At ζ = 0 the longitudinal modes have their shift for that direction.", "Wavevectors q are in the reciprocal axes of the conventional cell.", "The values leave out spin–orbit coupling.", "The remaining notes are on the crystal's structure and ground state.", "The gap in r²SCAN+rVV10 is typically 20 to 30% too narrow, by our tests.", "With spin–orbit coupling a gap in r²SCAN+rVV10 is usually too narrow, so it needn't be nearer the real one than the gap without."], "caution": "The crystal's structure or ground state is in some doubt; see the notes after the results.", "structure": {"cell": {"a": 17.007, "b": 7.029, "c": 6.906}, "sites": [["Ca", "2a", 0, 0.0642, 0], ["Al", "4b", 0.1212, 0.6464, 0.1997], ["Al", "4b", 0.2494, 0.8417, 0.7089], ["Te", "2a", 0, 0.8105, 0.3619], ["Te", "4b", 0.1133, 0.7179, 0.8295], ["Te", "4b", 0.1146, 0.2921, 0.3098], ["Te", "4b", 0.2451, 0.2023, 0.8231]], "relaxed_in": "r²SCAN+rVV10", "starting_structure": "a calculated one from the Alexandria database"}, "values": {"has_imaginary_modes": false, "highest_frequency_cm-1": 364, "optical_frequencies_at_gamma_cm-1": [29, 30, 38, 42, 42, 50, 50, 53, 53, 60, 60, 61, 66, 68, 72, 72, 73, 74, 77, 79, 80, 83, 88, 90, 90, 91, 97, 100, 100, 101, 103, 107, 116, 116, 129, 129, 131, 133, 139, 139, 144, 145, 147, 171, 172, 265, 266, 268, 271, 271, 272, 284, 290, 291, 297, 304, 312, 312, 314, 317, 317, 321, 326, 330, 338, 346, 349, 350, 364], "frequencies_at_zone_boundary_cm-1": {"q = (1/2, 0, 0)": [15, 15, 20, 20, 27, 27, 47, 47, 51, 51, 56, 56, 59, 59, 64, 64, 67, 67, 70, 70, 78, 78, 82, 82, 83, 83, 90, 90, 95, 95, 99, 99, 103, 103, 111, 111, 128, 128, 131, 131, 137, 137, 141, 141, 147, 147, 171, 171, 267, 267, 268, 268, 271, 271, 286, 286, 298, 298, 312, 312, 314, 314, 317, 317, 323, 323, 333, 333, 349, 349, 363, 363], "q = (1/2, 0, 1/2)": [26, 26, 35, 35, 44, 44, 48, 48, 54, 54, 56, 56, 64, 64, 65, 65, 67, 67, 70, 70, 72, 72, 77, 77, 81, 81, 82, 82, 90, 90, 95, 95, 101, 101, 117, 117, 126, 126, 129, 129, 138, 138, 144, 144, 147, 147, 173, 173, 264, 264, 267, 267, 282, 282, 285, 285, 294, 294, 318, 318, 320, 320, 326, 326, 328, 328, 330, 330, 355, 355, 359, 359], "q = (0, 1/2, 0)": [27, 32, 35, 39, 40, 43, 44, 46, 50, 50, 52, 56, 57, 58, 59, 64, 68, 68, 68, 70, 73, 77, 79, 79, 81, 84, 88, 89, 91, 93, 95, 97, 101, 104, 114, 115, 121, 122, 123, 125, 138, 140, 143, 144, 145, 147, 171, 172, 263, 268, 268, 269, 270, 274, 287, 290, 293, 305, 307, 309, 312, 313, 321, 322, 327, 328, 334, 342, 355, 355, 359, 359], "q = (0, 0, 1/2)": [27, 27, 31, 31, 46, 46, 47, 47, 54, 54, 56, 56, 61, 61, 66, 66, 70, 70, 70, 70, 75, 75, 77, 77, 80, 80, 81, 81, 90, 90, 97, 97, 99, 99, 117, 117, 126, 126, 128, 128, 138, 138, 144, 144, 146, 146, 173, 173, 262, 262, 269, 269, 281, 281, 287, 287, 293, 293, 318, 318, 320, 320, 326, 326, 327, 327, 333, 333, 354, 354, 359, 359], "q = (1/2, 1/2, 0)": [32, 32, 37, 37, 43, 43, 44, 44, 50, 50, 53, 53, 58, 58, 63, 63, 66, 66, 68, 68, 74, 74, 78, 78, 84, 84, 89, 89, 90, 90, 95, 95, 103, 103, 115, 115, 121, 121, 124, 124, 141, 141, 142, 142, 146, 146, 171, 171, 265, 265, 269, 269, 272, 272, 289, 289, 297, 297, 308, 308, 312, 312, 322, 322, 328, 328, 337, 337, 357, 357, 358, 358], "q = (1/2, 1/2, 1/2)": [37, 37, 47, 47, 49, 49, 50, 50, 56, 56, 61, 61, 63, 63, 67, 67, 69, 69, 71, 71, 73, 73, 76, 76, 77, 77, 83, 83, 84, 84, 87, 87, 89, 89, 115, 115, 131, 131, 135, 135, 137, 137, 141, 141, 143, 143, 171, 171, 264, 264, 265, 265, 282, 282, 285, 285, 290, 290, 316, 316, 322, 322, 326, 326, 331, 331, 340, 340, 363, 363, 364, 364], "q = (0, 1/2, 1/2)": [38, 38, 43, 43, 50, 50, 52, 52, 54, 54, 62, 62, 64, 64, 65, 65, 69, 69, 71, 71, 74, 74, 77, 77, 79, 79, 81, 81, 85, 85, 87, 87, 90, 90, 115, 115, 131, 131, 135, 135, 136, 136, 142, 142, 143, 143, 171, 171, 262, 262, 266, 266, 281, 281, 287, 287, 289, 289, 316, 316, 323, 323, 327, 327, 330, 330, 341, 341, 362, 362, 364, 364]}, "dispersion_cm-1": {"(ζ, 0, 0)": {"ζ = 0": [0, 0, 0, 29, 31, 37, 42, 43, 51, 51, 53, 53, 60, 60, 61, 66, 68, 72, 72, 73, 74, 77, 79, 80, 83, 88, 90, 91, 91, 97, 100, 101, 101, 103, 107, 116, 128, 129, 131, 132, 133, 139, 139, 144, 145, 147, 171, 172, 265, 266, 268, 271, 271, 272, 284, 290, 291, 304, 311, 312, 312, 314, 317, 317, 321, 326, 330, 338, 346, 350, 363, 364], "ζ = 1/4*": [8, 9, 15, 26, 26, 35, 45, 46, 49, 51, 54, 56, 59, 60, 63, 65, 66, 69, 71, 72, 76, 78, 81, 82, 82, 85, 90, 91, 92, 97, 99, 100, 102, 103, 108, 114, 128, 129, 131, 131, 135, 138, 139, 143, 146, 147, 171, 172, 266, 266, 268, 270, 271, 272, 284, 288, 294, 302, 311, 312, 313, 314, 317, 317, 322, 325, 331, 336, 347, 350, 363, 364], "ζ = 1/2": [15, 15, 20, 20, 27, 27, 47, 47, 51, 51, 56, 56, 59, 59, 64, 64, 67, 67, 70, 70, 78, 78, 82, 82, 83, 83, 90, 90, 95, 95, 99, 99, 103, 103, 111, 111, 128, 128, 131, 131, 137, 137, 141, 141, 147, 147, 171, 171, 267, 267, 268, 268, 271, 271, 286, 286, 298, 298, 312, 312, 314, 314, 317, 317, 323, 323, 333, 333, 349, 349, 363, 363]}, "(0, ζ, 0)": {"ζ = 0": [0, 0, 0, 29, 30, 37, 42, 43, 50, 51, 53, 53, 60, 60, 61, 66, 68, 72, 72, 73, 74, 77, 79, 80, 83, 88, 90, 91, 91, 97, 100, 101, 101, 104, 107, 115, 116, 129, 129, 131, 133, 139, 140, 145, 147, 149, 171, 174, 265, 266, 268, 271, 272, 274, 283, 291, 297, 304, 309, 312, 314, 314, 317, 317, 321, 326, 330, 346, 346, 349, 350, 364], "ζ = 1/4*": [14, 20, 29, 34, 35, 42, 43, 45, 48, 51, 56, 56, 59, 60, 62, 65, 65, 67, 70, 73, 74, 76, 77, 80, 80, 86, 89, 90, 93, 95, 96, 98, 101, 104, 112, 115, 118, 123, 128, 128, 136, 140, 141, 146, 146, 148, 171, 173, 264, 268, 268, 270, 271, 274, 286, 292, 294, 305, 308, 309, 313, 314, 319, 320, 323, 328, 332, 344, 350, 352, 354, 363], "ζ = 1/2": [27, 32, 35, 39, 40, 43, 44, 46, 50, 50, 52, 56, 57, 58, 59, 64, 68, 68, 68, 70, 73, 77, 79, 79, 81, 84, 88, 89, 91, 93, 95, 97, 101, 104, 114, 115, 121, 122, 123, 125, 138, 140, 143, 144, 145, 147, 171, 172, 263, 268, 268, 269, 270, 274, 287, 290, 293, 305, 307, 309, 312, 313, 321, 322, 327, 328, 334, 342, 355, 355, 359, 359]}, "(0, 0, ζ)": {"ζ = 0": [0, 0, 0, 29, 30, 37, 42, 43, 50, 51, 53, 53, 60, 60, 61, 66, 68, 72, 72, 73, 74, 77, 79, 80, 83, 88, 90, 91, 91, 97, 100, 101, 101, 103, 107, 115, 116, 129, 129, 131, 136, 139, 139, 144, 145, 147, 172, 173, 265, 266, 271, 271, 272, 283, 285, 290, 291, 297, 306, 312, 312, 314, 317, 320, 326, 330, 334, 338, 346, 349, 350, 364], "ζ = 1/4*": [15, 19, 31, 36, 36, 38, 41, 44, 50, 52, 56, 57, 57, 62, 63, 65, 68, 70, 72, 73, 75, 75, 77, 79, 82, 85, 85, 89, 91, 92, 97, 98, 99, 100, 115, 116, 119, 124, 133, 135, 136, 137, 137, 144, 146, 148, 172, 173, 263, 263, 270, 270, 278, 283, 285, 289, 293, 295, 312, 314, 317, 318, 323, 323, 323, 329, 334, 336, 350, 352, 353, 363], "ζ = 1/2": [27, 27, 31, 31, 46, 46, 47, 47, 54, 54, 56, 56, 61, 61, 66, 66, 70, 70, 70, 70, 75, 75, 77, 77, 80, 80, 81, 81, 90, 90, 97, 97, 99, 99, 117, 117, 126, 126, 128, 128, 138, 138, 144, 144, 146, 146, 173, 173, 262, 262, 269, 269, 281, 281, 287, 287, 293, 293, 318, 318, 320, 320, 326, 326, 327, 327, 333, 333, 354, 354, 359, 359]}}, "density_of_states": {"bin_width_cm-1": 20, "percent_of_modes": [1, 5, 12, 16, 13, 4, 8, 5, 3, 0, 0, 0, 0, 7, 7, 5, 9, 4, 2]}, "mean_frequency_cm-1": 162, "mean_frequency_by_element_cm-1": {"Ca": 127, "Al": 282, "Te": 98}, "debye_temperature_of_the_mean_frequency_K": 310, "widest_gap_cm-1": 87, "branch_groups": [{"branches": 46, "range_cm-1": [0, 149], "kinetic_energy_percent": {"Te": 84}}, {"branches": 2, "range_cm-1": [171, 174], "kinetic_energy_percent": {"Ca": 74, "Te": 25}}, {"branches": 24, "range_cm-1": [261, 364], "kinetic_energy_percent": {"Al": 88, "Te": 12}}], "zero_point_energy_meV_per_atom": 30.1, "vibrational_free_energy_meV_per_atom": {"50 K": 29, "100 K": 23, "200 K": -2, "298 K": -37, "600 K": -187, "1000 K": -445}, "vibrational_entropy_J_per_K_mol_atoms": {"50 K": 7.1, "100 K": 16.4, "200 K": 29.7, "298 K": 38.6, "600 K": 55.4, "1000 K": 68.0}, "isochoric_heat_capacity_J_per_K_mol_atoms": {"50 K": 10.3, "100 K": 16.4, "200 K": 21.6, "298 K": 23.3, "600 K": 24.5, "1000 K": 24.8}, "isochoric_specific_heat_at_298_K_J_per_g_K": 0.268, "mean_on_site_force_constant_N_per_m": {"Ca": 43, "Al": 138, "Te": 105}, "rms_displacement_along_one_axis_at_298_K_Å": {"Ca": 0.157, "Al": 0.122, "Te": 0.126}, "rms_displacement_along_one_axis_at_0_K_Å": {"Ca": 0.064, "Al": 0.055, "Te": 0.043}, "rms_displacement_by_axis_at_298_K_Å": {"Ca": {"a": 0.169, "b": 0.147, "c": 0.154}, "Al": {"a": 0.118, "b": 0.124, "c": 0.124}, "Te": {"a": 0.118, "b": 0.133, "c": 0.126}}}, "ground_state": {"method": "r²SCAN+rVV10", "program": "dft", "energy_above_hull_meV_per_atom": 59, "magnetic_order": "none"}, "notes_on_the_results": {"notes": ["The optical frequencies at Γ are without the shift of the longitudinal modes, which takes none above the highest.", "The zone's boundary is listed only where a wave doubles the cell. The softest mode there has 86% of its kinetic energy on Te and 10% on Al.", "The remaining notes are on the crystal's structure and ground state.", "The ground state's band edges weren't searched for again with spin–orbit coupling, so its gap with that may be too wide."]}, "run_times": {"this_property": ["r²SCAN+rVV10 single point, 170 runs: from 31 s (24 atoms, 64 k-points) to 6.5 min (48 atoms, 32 k-points) on 16 vCPUs, summing to 4.9 h.", "r²SCAN DFPT permittivity and Born charges with their ground state (24 atoms, 18 k-points, 50-point k-mesh for the density and further k-points of its own for the field's response): 2.5 min on 16 vCPUs (Intel Xeon).", "phonopy, phonon spectrum and thermal properties from given force constants (24 atoms): 3 s on 4 vCPUs (AMD EPYC).", "phonopy, phonon density of states from given force constants (24 atoms): 2 s on 4 vCPUs (AMD EPYC).", "phonopy, phonon dispersion from given force constants (24 atoms): 2 s on 4 vCPUs (AMD EPYC).", "Together these used 80 vCPU-hours."]}}